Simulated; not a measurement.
{"formula": "SrSnO3", "space_group": "P2_1/m", "property": "band gap under pressure", "method": {"name": "r²SCAN, from cells of slightly less and more volume with the shape and atoms relaxed, at 0 K", "program": "dft", "known_error": "In our tests of r²SCAN on nine mostly stiff crystals without moments, the gap's dE/d ln V was on average 1.0 eV from the measured one and its dE/dP 7 meV per GPa, though a soft crystal's error per GPa can be many times that."}, "notes": ["The slopes leave out spin–orbit coupling, which can change them.", "The remaining notes are on the crystal's structure and ground state.", "The gap in r²SCAN is typically 20 to 30% too narrow, by our tests."], "caution": "Some of these results are doubtful; see the notes after them.", "values": {"gap_slope_with_pressure_meV_per_GPa": 19.9, "gap_slope_with_log_volume_eV": -0.97, "least_direct_gap_slope_with_log_volume_eV": -1.24, "hydrostatic_bulk_modulus_GPa": 48.8}, "structure": {"cell": {"a": 6.241, "b": 4.105, "c": 6.82, "beta": 107.34}, "sites": [["Sr", "2e", 0.0071, 0.25, 0.2433], ["Sn", "2e", 0.4957, 0.25, 0.6865], ["O", "2e", 0.1807, 0.25, 0.6664], ["O", "2e", 0.4782, 0.25, 0.3768], ["O", "2e", 0.7948, 0.25, 0.8775]], "relaxed_in": "r²SCAN", "starting_structure": "a calculated one from the Open Quantum Materials Database"}, "ground_state": {"method": "r²SCAN", "program": "dft", "energy_above_hull_meV_per_atom": 153, "band_gap_eV": 2.84, "band_gap_with_spin_orbit_eV": 2.84, "magnetic_order": "none"}, "notes_on_the_results": {"notes": ["With 2% less and more volume (steps of 0.02 in ln V), and the shape and atoms relaxed, the pressure changes by +0.95 and −1.00 GPa, which is a bulk modulus of 48.8 GPa. Each 1% of volume changes a by 0.34%, b by 0.04% and c by 0.88%, and the angles too.", "The r²SCAN gap changes by +22 meV when squeezed and by −17 meV when stretched, so dE/d ln V is −0.97 eV and dE/dP is 19.9 meV per GPa.", "The least direct gap changes by +26 meV when squeezed and by −23 meV when stretched, so its dE/d ln V is −1.24 eV and its dE/dP is 25.5 meV per GPa.", "A slope of under 1 eV in the volume is within the method's error, so even its sign is unsure.", "The remaining notes are on the crystal's structure and ground state.", "The crystal lies 153 meV per atom above another structure of this formula, a measured one (COD 9014162) in space group Pnma."]}, "run_times": {"this_property": ["r²SCAN relaxation in a fixed cell, 7 runs (10 atoms, 240 k-points): from 7 s (4 steps) to 16 s (3 steps) on 16 vCPUs, summing to 73 s.", "r²SCAN single point with band energies, 3 runs (10 atoms, 54 k-points, bands at 62 k-points): 13 s each on 4 vCPUs (Intel Xeon), summing to 39 s.", "Together these used 22 vCPU-minutes."]}}